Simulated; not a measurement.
{"formula": "Pd5TlSe", "space_group": "P4/mmm", "property": "plasma frequency and Fermi velocity", "method": {"name": "r²SCAN", "program": "The DFT code and BoltzTraP2 26.3.1", "known_error": "In our tests on 28 metals, its plasma frequencies missed the measured ones by 13% in the median and were mostly too high, most of all in the magnets Fe and FeSn, at 1.7 and 2.6 times the measured."}, "notes": ["BoltzTraP2 interpolated the bands from 175 irreducible k-points. The sums over the Fermi surface are at 300 K, without spin–orbit coupling. The plasma frequency is Drude's, unscreened. All electrons are taken to have one mean free path λ, which isn't calculated. Correlations that make electrons heavier are left out."], "structure": {"cell": {"a": 4.071, "c": 7.121}, "sites": [["Pd", "1a", 0, 0, 0], ["Pd", "4i", 0, 0.5, 0.2843], ["Tl", "1c", 0.5, 0.5, 0], ["Se", "1b", 0, 0, 0.5]], "relaxed_in": "r²SCAN", "starting_structure": "a calculated one from the Materials Project"}, "values": {"plasma_frequency_eV": 3.35, "rms_fermi_velocity_1e5_m_per_s": 4.04, "resistivity_times_mean_free_path_1e-16_ohm_m2": 19.8, "lowest_plasma_frequency_eV": 3.29, "highest_plasma_frequency_eV": 3.48, "resistivity_times_mean_free_path_along_best_axis_1e-16_ohm_m2": 19.5, "resistivity_times_mean_free_path_along_worst_axis_1e-16_ohm_m2": 20.5}, "ground_state": {"method": "r²SCAN", "program": "dft", "energy_above_hull_meV_per_atom": 3, "magnetic_order": "none"}, "notes_on_the_results": {"notes": ["The plasma frequency is 3.29 eV in the ab plane and 3.48 along c, with a root mean square of 3.35. On their own k-mesh, these sums have 0.45 states per eV and atom at the Fermi level.", "The resistivity times λ is 19.5 × 10⁻¹⁶ Ω m² in the ab plane and 20.5 along c, with a harmonic mean of 19.8."]}, "run_times": {"this_property": ["r²SCAN single point with band energies, 2 runs (7 atoms, 384 k-points): 12 s (bands at 75 k-points) and 17 s (bands at 175 k-points) on 4 vCPUs (AMD EPYC).", "r²SCAN single point with band energies (7 atoms, 384 k-points, bands at 320 k-points): 12 s on 16 vCPUs (AMD EPYC).", "BoltzTraP2, band interpolation and Boltzmann transport, 2 runs (7 atoms, 5 bands): 7 s (75 irreducible k-points) and 8 s (175 irreducible k-points) on 4 vCPUs (AMD EPYC).", "Together these used 6.1 vCPU-minutes."]}}